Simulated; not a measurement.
{"formula": "NiBiAs", "space_group": "Pmn2_1", "property": "relaxed structure and formation energy", "method": {"name": "r²SCAN", "program": "dft", "known_error": "On compounds other than oxides and halides in our tests, it missed measured formation enthalpies by 0.06 eV per atom and volumes by 1.6% on average. Its competing phases and elements may have used any of our builds. Put on one zero, their energies agreed within 0.13 meV per atom in nine of ten, but about one magnetic run in fifty ended in another state."}, "notes": ["A learned potential took the relaxation's first steps, and DFT finished it. No distortion of lower symmetry was looked for, except any that an order of spins or orbitals brings, so the crystal may be unstable against one.", "The values with spin–orbit coupling rest on a further run, with no atom moved. All the others leave it out. In our tests on four compounds of Pb, formation energies lay 0.12 eV per atom below measured enthalpies on average without the coupling, and 0.03 below with it.", "The hull is built from a list of measured and predicted phases of these elements, in the same method. Most of those were relaxed by a learned potential and then loosely by DFT, which in a few left the potential's cell as it was.", "In our tests the cohesive energies of 22 transition metals missed by 0.4 eV per atom on average, and a compound carries its elements' errors in proportion.", "Without spin–orbit coupling, which lowers free atoms of Tl, Pb, Bi and Po, the cohesive energy is too high.", "The states at the Fermi level are averaged over about 0.1 eV.", "Our list of phases has no other structure of this formula, so none was compared."], "values": {"formation_energy_eV_per_atom": -0.107, "energy_above_hull_meV_per_atom": 93, "cohesive_energy_eV_per_atom": 3.38, "band_gap_eV": 0.0, "states_at_fermi_level_per_eV_per_atom": 0.47, "unenhanced_sommerfeld_coefficient_mJ_per_K2_per_mol_of_atoms": 1.11, "density_g_per_cm3": 9.54, "volume_Å3_per_atom": 19.88, "magnetic_order": "none", "formation_energy_with_spin_orbit_eV_per_atom": -0.079, "band_gap_with_spin_orbit_eV": 0.0, "states_at_fermi_level_with_spin_orbit_per_eV_per_atom": 0.48, "dimensions_of_bonding": 3, "is_polar": true, "nearest_neighbours_Å": {"Ni–As": 2.36, "Ni–Bi": 2.65}, "neighbours": {"Ni": "3 As (1 at 2.36 and 2 at 2.41 Å) and 3 Bi (1 at 2.65 and 2 at 2.67 Å)", "Bi": "3 Ni (1 at 2.65 and 2 at 2.67 Å) and 6 As (1 at 2.80 and 5 at 3.36 to 3.46 Å) [distorted BiAs₆ trigonal prism]", "As": "3 Ni (1 at 2.36 and 2 at 2.41 Å) and 6 Bi (1 at 2.80 and 5 at 3.36 to 3.46 Å)"}, "shortest_distances_of_other_pairs_Å": {"Bi–Bi": 3.66, "Ni–Ni": 3.78}, "lowest_mixture_of_other_formulas": [{"formula": "Ni11As8", "space_group": "P4_12_12", "share_of_atoms": 0.452, "formation_energy_eV_per_atom": -0.309, "structure_is_from": "the Materials Project"}, {"formula": "Bi", "share_of_atoms": 0.333}, {"formula": "NiAs2", "space_group": "Pnnm", "share_of_atoms": 0.214, "formation_energy_eV_per_atom": -0.28, "structure_is_from": "the Materials Project"}], "energy_above_that_mixture_meV_per_atom": 93}, "structure": {"cell": {"a": 3.785, "b": 5.055, "c": 6.235}, "sites": [["Ni", "2a", 0, 0.2014, 0], ["Bi", "2a", 0, 0.4643, 0.3675], ["As", "2a", 0, 0.0307, 0.6479]], "relaxed_in": "r²SCAN", "before_relaxation": {"source": "a calculated one from the Alexandria database", "space_group": "Pmn2_1", "cell": {"a": 3.832, "b": 5.056, "c": 6.316}, "sites": [["Ni", "2a", 0, 0.1972, 0], ["Bi", "2a", 0, 0.4661, 0.3661], ["As", "2a", 0, 0.028, 0.65]]}}, "notes_on_the_results": {"notes": ["Through its 3 As, Ni shares edges with 6 Bi, and corners with 6 Ni (Ni–As–Ni 103 to 122°) and 6 Bi. Through its 6 As, Bi shares faces with 2 Bi, edges with 6 Ni and 6 Bi, and corners with 6 Ni and 12 Bi (Bi–As–Bi 133 to 147°).", "The formation energy is relative to ferromagnetic fcc Ni, rhombohedral Bi and black As (not its usual form).", "No lower state came from starting with parallel or opposed spins."]}, "run_times": {"relaxation_and_ground_state": ["The learned potential PET-OMat, first guess at the structure, which DFT may not use (6 atoms): 15 s on 4 vCPUs (AMD EPYC).", "r²SCAN single point, 12 runs: from 17 s (6 atoms, 320 k-points, light settings) to 60 s (6 atoms, 756 k-points) on 4 vCPUs (Intel Xeon), summing to 6.5 min.", "r²SCAN single point, 2 runs (12 atoms, spin-polarised, light settings): 9 s (144 k-points) and 13 s (160 k-points) on 16 vCPUs.", "r²SCAN relaxation (6 atoms, 320 k-points, 7 steps): 57 s on 4 vCPUs (Intel Xeon).", "r²SCAN relaxation (6 atoms, 756 k-points, 5 steps): 16 s on 16 vCPUs (Intel Xeon).", "r²SCAN single point with band energies (6 atoms, 400 k-points, bands at 315 k-points): 27 s on 16 vCPUs (Intel Xeon).", "r²SCAN single point with density of states (6 atoms, 192 k-points, 1,536-point k-mesh for the density of states): 32 s on 4 vCPUs (Intel Xeon).", "r²SCAN+SOC single point with density of states (6 atoms, 192 k-points, 1,536-point k-mesh for the density of states): 32 s on 16 vCPUs (Intel Xeon).", "Together these used 59 vCPU-minutes."]}}